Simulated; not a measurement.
{"formula": "Rb2Pd3Se4", "space_group": "Fddd", "property": "point defect", "of": {"defect": "interstitial Rb"}, "method": {"name": "HSE06 supercell at one k-point, with the atoms held where r²SCAN+rVV10 left them after a search in PBEsol, and corrected for its size", "program": "VASP 6.6.1, with our DFT code for the band gap and the permittivities, and pydefect 0.10.1 for the correction"}, "notes": ["Charges from +1 to −1 were calculated, in a supercell of 54 atoms whose images lie 11.0 Å apart. There, at one mean-value k-point, away from Γ, VASP relaxed six defect structures with PBEsol, and then, with r²SCAN+rVV10, the best at each charge that the defect held. A relaxation stops, often at its first step in the second functional, once it is predicted to gain under 4 meV more in the first or 8 meV in the second, and that gain is counted. One that runs out of steps may have up to 50 meV left. The size correction (after Kumagai and Oba) uses a static permittivity of 8.7 to 10.7 by axis.", "This method can miss carriers that trap themselves on low-spin Co in its oxides, so it may miss one on Pd here, and a shallow level may in truth be deep.", "Only its likeliest places were calculated, so a lower one may have been missed. Only the nearest neighbours are listed, so longer bonds may be left out.", "A shallow level's depth isn't the hybrid's own, since the model takes its mass and permittivity from the study in r²SCAN."], "caution": "The crystal's structure or ground state is in some doubt; see the notes after the results.", "structure": {"origin_choice": 2, "cell": {"a": 6.36, "b": 11.051, "c": 26.861}, "sites": [["Rb", "16g", 0.125, 0.125, 0.5502], ["Pd", "8a", 0.125, 0.125, 0.125], ["Pd", "16g", 0.125, 0.125, 0.3746], ["Se", "32h", 0.1217, 0.2914, 0.0637]], "relaxed_in": "r²SCAN+rVV10", "starting_structure": "a calculated one from the Materials Project"}, "values": {"host_band_gap_eV": 1.63, "stable_charges": [1, 0], "further_charges_may_be_stable": true, "transition_levels": [{"charges": "+1/0", "above_valence_band_eV": 1.52, "below_conduction_band_eV": 0.11, "kind": "shallow donor"}]}, "ground_state": {"method": "r²SCAN+rVV10", "program": "our DFT code", "energy_above_hull_meV_per_atom": 0, "magnetic_order": "none"}, "notes_on_the_results": {"notes": ["VASP then ran HSE06 on two of the defect's structures and on the perfect cell, with the atoms held. Those are the states that were stable in r²SCAN or might become so, and the hybrid hasn't tested any other charge. The valence-band top is the perfect cell's highest level, moved by r²SCAN's step from its k-point to the true top, and the gap of 1.6 eV is HSE06's by our DFT code.", "As the Fermi level rises through the gap, the defect's charge goes from +1 to 0. (+1/0) is shallow: no deeper state of its electron was found, and a hydrogen-like model with a calculated band mass of 0.79 free-electron masses binds it by roughly 0.11 eV. No negative state was found to be stable in the gap (but no starting structure put a second electron into the first one's distortion).", "Counting from the valence-band top, the study from r²SCAN+rVV10's energies, in the same gap, has (+1/0) at 1.40 eV. That study's energy at a charge of 0 isn't plain r²SCAN's, whose self-interaction tends to spread a carrier. The trapped electron's energy is taken from its orbital, as calculated in the same structure without that carrier. Not all of that study's levels are settled.", "At a charge of +1, it has 4 Se at 2.91 to 3.16 Å and 2 Rb at 3.12 to 3.14 Å.", "The remaining notes are on the crystal's structure and ground state.", "At its size, the gap in r²SCAN+rVV10 is typically 20 to 40% too narrow, by our tests, and can be under half the real one."], "on_the_method": {"known_error": "This sort of defect wasn't checked systematically, but donors' levels deeper than 0.1 eV were 0.3 eV from measured ones on average, and anion vacancies' 0.5 eV."}}, "run_times": {"this_property": ["Our DFT code, r²SCAN single point, 2 runs (18 atoms): 17 s (20 k-points) and 32 s (96 k-points) on 4 vCPUs (AMD EPYC).", "Our DFT code, r²SCAN single point with band energies, 3 runs (18 atoms, 20 k-points): from 12 s (bands at 34 k-points) to 15 s (bands at 43 k-points) on 16 vCPUs (AMD EPYC), summing to 40 s.", "Our DFT code, HSE06 single point with band energies (18 atoms, 50 k-points, bands at 4 k-points): 5.9 min on 32 vCPUs (AMD EPYC).", "Our DFT code, r²SCAN single point with band energies (18 atoms, 75 k-points, bands at 4 k-points): 14 s on 4 vCPUs (AMD EPYC).", "Our DFT code, r²SCAN DFPT Γ-point phonons, permittivity and Born charges with their ground state (18 atoms, 75 k-points, further k-points of its own for the field's response): 2.0 min on 16 vCPUs (AMD EPYC).", "pydefect, finite-size charge corrections, 10 runs: 2 s each on 4 vCPUs (AMD EPYC), summing to 20 s.", "Its runs, timed or not, include those on the perfect crystal, and the semilocal search for the defect's structures."]}}